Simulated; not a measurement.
{"formula": "Li3MnF5", "space_group": "P-1", "property": "effective masses", "method": {"name": "r²SCAN+U without spin–orbit coupling or phonons, as the bare bands' conductivity masses, averaged over each edge's carriers at 300 K", "program": "The DFT code and BoltzTraP2 26.3.1"}, "notes": ["A carrier's mass is the harmonic mean over directions.", "The distance to the next band is the least at one k-point, among the states within 0.1 eV of the edge.", "A density-of-states mass is that of one band with both spins which would hold as many carriers.", "The moments are held in their order, which a real crystal may have lost at 300 K. Another order, even of nearly the same energy, can halve or double a heavy mass.", "Values are capped at 50 mₑ. A heavier mass is only rough, and the interpolation's noise can make it far too light.", "These masses can depend strongly on the U, and with the same U two codes differed by a quarter in one of our tests. Real carriers in such a crystal may hop as small polarons, which are left out.", "Coordinates of k are in the reciprocal axes of the conventional cell.", "The remaining notes are on the crystal's structure and ground state.", "In our tests on five chlorides and bromides, the gap in r²SCAN with a U was up to 1.5 eV too narrow. We have tested no fluoride, whose gap may be several eV too narrow.", "r²SCAN+U can choose the wrong magnetic order, or give one to a crystal that really has none."], "caution": "Some of these results are doubtful; see the notes after them.", "structure": {"cell": {"a": 5.033, "b": 5.569, "c": 7.713, "alpha": 96.74, "beta": 108.17, "gamma": 111.68}, "sites": [["Li", "2i", 0.0616, 0.4406, 0.7019], ["Li", "2i", 0.3168, 0.5424, 0.0907], ["Li", "2i", 0.3317, 0.9738, 0.7016], ["Mn", "1a", 0, 0, 0], ["Mn", "1h", 0.5, 0.5, 0.5], ["F", "2i", 0.0417, 0.2858, 0.4605], ["F", "2i", 0.1215, 0.7029, 0.9261], ["F", "2i", 0.2513, 0.2516, 0.8613], ["F", "2i", 0.3656, 0.737, 0.329], ["F", "2i", 0.4452, 0.2548, 0.2394]], "relaxed_in": "r²SCAN+U (U = 1.7 eV on Mn)", "starting_structure": "a calculated one from the Alexandria database"}, "values": {"electron_mass_mₑ": 0.8, "electron_masses_by_direction_mₑ": {"at 13° from [101]": 0.75, "at 12° from b": 0.78, "at 23° from a": 0.87}, "electron_density_of_states_mass_mₑ": 0.56, "effective_density_of_conduction_states_at_300_K_per_cm3": 1.1e+19, "conduction_bottom_at": "Γ", "distance_to_the_next_conduction_band_of_its_spin_eV": 0.58, "distance_to_the_conduction_bottom_of_the_other_spin_eV": 0.04, "hole_mass_mₑ": "over 50", "hole_masses_by_direction_mₑ": {"at 2° from a": 37, "at 15° from the normal to the ac plane": 49, "normal to the ab plane": "over 50"}, "hole_density_of_states_mass_mₑ": 15, "effective_density_of_valence_states_at_300_K_per_cm3": 1.5e+21, "valence_top_at": "zone-boundary point k = (0, 0.5, 0)", "distance_to_the_next_valence_band_of_its_spin_eV": 0.32, "distance_to_the_valence_top_of_the_other_spin_eV": 0.27}, "ground_state": {"method": "r²SCAN+U", "program": "dft", "energy_above_hull_meV_per_atom": 59, "magnetic_order": "ferrimagnetic"}, "notes_on_the_results": {"notes": ["Holes, whose edge lies at the zone-boundary point k = (0, 0.5, 0): 37.0 mₑ at 2° from a, 48.7 at 15° from the normal to the ac plane and 3500 normal to the ab plane, with a harmonic mean of 63. Their density-of-states mass, that of one band with both spins which would hold as many carriers as all their valleys do, is 15.0 mₑ. At the edge's own wavevector, the next band of its spin lies 0.43 eV lower. Among the states within 0.1 eV of the edge, that vertical distance falls to about 0.32 eV. The other spin's edge lies about 0.27 eV lower.", "The remaining notes are on the crystal's structure and ground state.", "Its opposed Mn moments are equal, as in an antiferromagnet, and it counts as ferrimagnetic only because no symmetry relates their sites."], "on_the_method": {"known_error": "We have no test on magnets or on bands as narrow as its holes', whose masses depend strongly on the functional and the U, and whose real carriers often hop as small polarons."}}, "run_times": {"this_property": ["r²SCAN+U single point with band energies, 5 runs (18 atoms, 252 k-points, spin-polarised): from 20 s (bands at 141 k-points) to 45 s (bands at 320 k-points) on 16 vCPUs, summing to 2.9 min.", "BoltzTraP2, band interpolation and Boltzmann transport (18 atoms, 5 bands, 542 irreducible k-points): 13 s on 4 vCPUs (Intel Xeon).", "Together these used 47 vCPU-minutes."]}}